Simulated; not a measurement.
{"fragment": "Ni(CH3N(CH2)CH2CH2N(CH3)CH3)", "formula": "NiC6H15N2", "face": "NiSi(111)", "about": "Part of a network of reactions for the thermal atomic layer deposition of NiSi on itself. The slab was cut from the crystal at rev-vdW-DF2's lattice (a = 5.156, b = 3.364, c = 5.600 Å), and is 8.2 Å thick, with its lowest 57% of atoms held and Ni and Si outermost. In rev-vdW-DF2 it had the lowest surface energy, by only 1 to 3%, of 39 endings of 9 low-index faces that aren't polar, each in its smallest cell, at chemical potentials midway between those of the film's equilibria with its two neighbouring solids. In rev-vdW-DF2's tests of this slab with Cl, CO and an adatom, a finer k-mesh than the energies' moved an energy of adsorption by up to 0.01 eV (0.8%), a wider cell (where the site was the same) by 0.009 eV (0.7%), and more held layers by 0.03 eV (2.3%), where the percentages are of those energies' mean size.", "method": "Plane-wave PAW DFT. rev-vdW-DF2 made the structures and vibrations, from starts that learned potentials proposed, and r²SCAN+rVV10, optB88-vdW and RPBE are single points on those structures. optB88-vdW is close kin to rev-vdW-DF2, so their agreement shows little, and RPBE has no dispersion, so it binds large fragments too weakly. A star marks what is adsorbed. Each fragment is alone in its cell on a clean face, where a film that grows is crowded and rough. Energies are electronic, with no zero-point energy unless they say so. The slab is Ni42Si48, with its lowest 51 atoms held, in a cell of 1.16 nm² by 25 Å, with a dipole correction. Its k-mesh is 2×2 shifted for structures and 3×3 shifted for energies, which are extrapolated from a Gaussian smearing of 0.2 eV. Each energy had a search for lower electronic states. rev-vdW-DF2's also tested for a magnet, and the other methods have spin only where it found one. Free molecules and solids were relaxed in rev-vdW-DF2 too, in cells and meshes of their own, and each method has one cutoff for them and the slab. Atoms count as bonded within 1.22 times the sum of their covalent radii plus 0.1 Å, and hollows of different stacking aren't told apart. Wavenumbers are with the slab held still, so by the reduced mass the stretch of a bond to one of its atoms is too low, by up to about half where that atom is much the lighter.", "search": "The learned potential PET-MAD relaxed 112 starts, which were made by docking it at random sites. It then tried 96 changes to the lowest. Another learned potential relaxed 144 more starts. DFT relaxed 5 of the proposed structures.", "known_errors": ["Against 9 binding energies of H, O and small molecules on Ru, Rh and Ir, derived from measurements, the mean absolute error was 0.33 eV (29% of the mean size) in rev-vdW-DF2, 0.49 (43%) in r²SCAN+rVV10, 0.33 (29%) in optB88-vdW and 0.29 (25%) in RPBE. In rev-vdW-DF2, all of them were too strong. RPBE's error is mostly that of NH₃ and two alkanes, which it binds too weakly or not at all. In rev-vdW-DF2, 7 differences between them of over 0.2 eV (0.61 on average) were 25% off, and 100% had the right sign. So rev-vdW-DF2 missed our pass mark (0.2 eV and 25%, with differences under 50% off and 85% right in sign). Trends between faces are barely tested. No measured case had a halogen, a precursor or a large ligand, or was on Mo or a compound.", "In all 26 whole reactions that were checked against tabulated enthalpies (of metal halides, carbonyls and RuO₄), all four methods put the way from the gaseous precursor to the film too far uphill, by a mean 1.6 to 1.9 eV a molecule (47% to 57% of the mean size). Their spread doesn't show this error, and how it's shared among the steps is unknown.", "A random 75 early fragments were searched again, about three times as hard and from another seed. In rev-vdW-DF2 that found a state over 0.1 eV lower (3% of a mean formation energy) in 6 of them, by at most 0.8 eV. The larger ones among them had had about 50 to 65 starts on PET-MAD, where later ones have 112."], "first_starts_that_became_something_else_on_PET-MAD": {"NiH(CH3N(CH)CH2CH2N(CH3)CH3)*": 1}, "formation_energy_eV": {"reaction": "Ni(solid) + 6 CH4(g) + 2 NH3(g) → Ni(CH3N(CH2)CH2CH2N(CH3)CH3)* + 7.5 H2(g)", "rev-vdW-DF2": 3.35, "r²SCAN+rVV10": 3.79, "optB88-vdW": 3.26, "RPBE": 6.25, "range": "2.99 eV, 72% of their mean size (0.53 eV without RPBE)", "signs": "agree"}, "in_rev-vdW-DF2": {"bonded": "Ni to 1 Ni and 3 Si; C to 1 Si", "bonds_to_the_slab_Å": {"Ni1–Si(s)": [2.25, 2.26, 2.33], "Ni1–Ni(s)": [2.51], "C2–Si(s)": [1.92]}, "own_bonds_Å": {"C2–N5": 1.48, "N5–C6": 1.46, "N5–C10": 1.46, "C10–C13": 1.53, "Ni1–N16": 2.05, "C13–N16": 1.49, "N16–C17": 1.49, "N16–C21": 1.48}, "bader_charge_e": -0.64, "bader_charges_e": {"Ni1": -0.12, "C2": -0.35, "N5": -0.94, "C6": 0.32, "C10": 0.33, "C13": 0.29, "N16": -0.92, "C17": 0.29, "C21": 0.29}, "work_function_eV": {"clean": 4.92, "with_it": 3.45}, "d_band_centre_of_the_bonded_atoms_when_clean_eV": -2.19, "largest_move_of_a_slab_atom_Å": 0.16, "poses_and_their_eV_above_it_on_the_structures_mesh": [["Ni to 1 Ni and 3 Si; C to 1 Si", 0.0], ["Ni to 1 Ni and 3 Si; C to 1 Si", 0.1], ["Ni to 3 Si; C to 1 Si", 0.29], ["Ni to 2 Ni and 3 Si; C to 1 Si; N to 1 Si", 0.38]], "structure_Å": "Ni1 0.00 0.00 0.58; C2 -3.81 2.43 1.85; H3 -4.91 2.44 1.89; H4 -3.45 3.26 2.50; N5 -3.31 1.11 2.29; C6 -4.27 0.43 3.16; H7 -3.91 -0.58 3.42; H8 -5.23 0.32 2.63; H9 -4.44 1.00 4.10; C10 -2.00 1.26 2.92; H11 -2.08 1.85 3.86; H12 -1.38 1.85 2.22; C13 -1.33 -0.09 3.19; H14 -1.27 -0.29 4.28; H15 -1.93 -0.90 2.73; N16 0.04 -0.22 2.62; C17 0.93 0.81 3.20; H18 1.95 0.65 2.83; H19 0.92 0.75 4.30; H20 0.62 1.82 2.88; C21 0.55 -1.55 3.03; H22 -0.09 -2.34 2.60; H23 0.53 -1.63 4.14; H24 1.57 -1.69 2.66; Ni(s) 1.13 0.99 -1.42; Si(s) -0.92 1.82 -0.54; Si(s) -1.25 -1.67 -0.25; Si(s) 2.07 -0.71 0.00; Si(s) -3.31 2.58 0.00"}, "run_times": ["a search for a fragment's poses with the learned potential PET-MAD (114 atoms): 1,024 s on 16 vCPUs (AMD EPYC).", "relaxations with a learned potential, and not DFT (114 atoms): 27 s on one shared H100.", "rev-vdW-DF2 relaxation of a slab, 6 runs (90 to 114 atoms): 40 to 491 s each on 16 vCPUs (AMD EPYC, Intel Xeon).", "rev-vdW-DF2 single point on a slab, with a search for lower electronic states, 3 runs (90 to 114 atoms): 27 to 435 s each on 16 vCPUs (AMD EPYC).", "r²SCAN+rVV10 single point on a slab, with a search for lower electronic states, 2 runs (90 to 114 atoms): 126 to 262 s each on 16 vCPUs (AMD EPYC).", "optB88-vdW single point on a slab, with a search for lower electronic states, 2 runs (90 to 114 atoms): 44 to 63 s each on 16 vCPUs (AMD EPYC).", "RPBE single point on a slab, with a search for lower electronic states, 2 runs (90 to 114 atoms): 29 to 80 s each on 16 vCPUs (AMD EPYC).", "rev-vdW-DF2 force constants of an adsorbate by finite differences in the DFT code, 4 runs (114 atoms): 730 to 1,042 s each on 16 vCPUs (AMD EPYC)."]}